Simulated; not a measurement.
{"formula": "KCaVBr6", "space_group": "C2/c", "property": "refractive index and optical absorption", "method": {"name": "r²SCAN+U+rVV10 by independent particles, moved to HSE06's gap, without excitons, local fields, phonons or spin–orbit coupling", "program": "dft", "known_error": "We have no test on magnets, and in our tests on 54 other crystals with direct gaps over 1.2 eV, it missed the refractive index measured below the gap by 3% on average."}, "notes": ["In a magnet one shift for all transitions is crude, and those within an ion's own shell, which colour many such crystals, are missing.", "The onsets share the error of HSE06's gap. In our tests on 44 magnetic insulators of 3d metals, HSE06 missed the measured gap, mostly an edge of absorption, by 0.7 eV on average, and was usually too wide.", "Coordinates of k are in the reciprocal axes of the conventional cell.", "The remaining notes are on the crystal's structure and ground state.", "The crystal's structure is within 0.1 Å of space group P-31c.", "In our tests on five chlorides and bromides, the gap in r²SCAN with a U was up to 1.5 eV too narrow.", "r²SCAN+U+rVV10 can choose the wrong magnetic order, or give one to a crystal that really has none.", "With a U, an order of the d orbitals can distort a crystal far more than it really does."], "caution": "The crystal's structure or ground state is in some doubt; see the notes after the results.", "values": {"refractive_index_at_long_wavelengths": 1.79, "electronic_permittivity": 3.21, "refractive_index_at_589_nm": 1.84, "refractive_index_at_589_nm_by_polarisation": {"nearly perpendicular to the ab plane": 1.83, "along b": 1.85, "at 4° from a": 1.85}, "birefringence_at_long_wavelengths": 0.017, "birefringence_at_589_nm": 0.023, "abbe_number": 18, "onset_of_direct_absorption_at_1_per_μm_eV": 2.88, "onset_above_band_gap_eV": 0.2, "onset_of_direct_absorption_at_10_per_μm_eV": 4.79, "direct_absorption_at_589_nm_per_μm": 0, "efficiency_of_an_ideal_solar_cell_0.5_μm_thick_by_direct_absorption_percent": 4.5}, "structure": {"cell": {"a": 7.054, "b": 12.35, "c": 13.496, "beta": 90.08}, "sites": [["K", "4a", 0, 0, 0], ["Ca", "4e", 0, 0.3354, 0.25], ["V", "4e", 0, 0.6676, 0.25], ["Br", "8f", 0.1276, 0.4825, 0.8636], ["Br", "8f", 0.1583, 0.192, 0.8625], ["Br", "8f", 0.2064, 0.1759, 0.3614]], "relaxed_in": "r²SCAN+U+rVV10 (U = 1 eV on V)", "starting_structure": "a calculated one from the Alexandria database"}, "ground_state": {"method": "r²SCAN+U+rVV10", "program": "dft", "energy_above_hull_meV_per_atom": 39, "magnetic_order": "ferromagnetic", "kind_of_order_is_decided_in_this_method": false}, "notes_on_the_results": {"notes": ["Every transition is moved up by 1.37 eV, which makes the least direct gap 2.81 eV, as in HSE06. The band gap in HSE06 is 2.68 eV, and without phonons nothing is absorbed between the two.", "The transition across r²SCAN+U+rVV10's least direct gap, at a point near k = (0.07, 1, −0.4), is weak: its Kane energy 2|p|²/m is 0.02 eV, as a mean over polarisations. Several states lie at each end, and the Kane energy is summed over those at one end. The first transition at that point whose mean Kane energy is 1 eV or more lies 2.48 eV higher.", "Some polarisation reaches 1 per μm at 2.83 eV, and at 3.00 eV all of them do, a spread of 0.17 eV. The first polarisation lies along a and the last nearly perpendicular to the ab plane, 80° apart.", "Up to 10 eV, the mean ε₂, smoothed by 0.1 eV, has 5 peaks, of which the lowest in energy and the most prominent are 0.50 at 3.5 eV, 2.2 at 5.3 eV, 2.8 at 6.6 eV and 3.0 at 7.9 eV.", "Sunlight (AM1.5G) offers 4.2 mA/cm² above the band gap of 2.68 eV, of which a film 500 nm thick on a mirror, with no reflection at its front, absorbs 2.1 by direct transitions. With only the radiative loss of a perfect absorber with that gap, a film's efficiency would be 4.5%.", "The remaining notes are on the crystal's structure and ground state.", "The crystal's relaxation began in space group P-31c with 18 atoms in the primitive cell, and didn't keep that symmetry.", "The magnetic order is undecided, since the lowest states are too close to rank with confidence. The spins lie 7.1 Å or more apart and hardly couple, so they would be paramagnetic at all but the lowest temperatures.", "The gap depends on the order: in r²SCAN+U+rVV10 and on the same k-points, another state, with opposed spins and no net moment, has a gap that is 0.07 eV wider."]}, "run_times": {"this_property": ["HSE06 single point with band energies (18 atoms, 18 k-points, bands at 5 k-points, spin-polarised): 89 s on 32 vCPUs (Intel Xeon).", "r²SCAN+U+rVV10 single point with independent-particle optics (18 atoms, 75 k-points, 198 bands, k·p interpolation between the k-points, spin-polarised): 2.3 min on 16 vCPUs (Intel Xeon).", "r²SCAN+U+rVV10 single point with independent-particle optics (18 atoms, 75 k-points, 1 k-point for the optics, 50 empty bands, spin-polarised): 1.7 min on 16 vCPUs (Intel Xeon).", "Together these used 1.8 vCPU-hours."]}}